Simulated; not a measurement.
{"formula": "ZrZn", "space_group": "Pm-3m", "property": "orbital make-up of the electronic states", "method": {"name": "r²SCAN, with Löwdin's projections of the states", "program": "our DFT code", "known_error": "In our tests on 61 crystals, our DFT code and VASP agreed within 0.05 eV on a centre and 1 point on a share nine times in ten, but another choice of orbitals often changes a share by 10 to 60% of itself, and typically moves a centre by 0.1 eV, or by 0.3 for an early metal's d and 0.7 for a metal's p."}, "notes": ["Our DFT code projects the states on free atoms' orbitals, made orthogonal by Löwdin's method, and our own script averages over energy, so counts and shares are approximate.", "A shell's centre is the mean energy of the middle 80% of its filled states, over all its element's atoms, and its marks are the means around their 10% and 90% points. Its count includes its share of the bonds, so a formally empty shell has one too.", "In our tests against measurement (in arXiv:1505.05245 and arXiv:2007.11150), r²SCAN put the d states of Zn and Cd 1.6 to 3.2 eV too high.", "Energies are from the Fermi level, and states are counted down to −17 eV. A shell may have gaps between its marks, so its centre is a mean and needn't be a level. Weight in a distant band can pull a mark far out, and the centre too.", "Densities of states are of both spins, and are converged to about 5%, except beside narrow peaks and in dips. Those at the Fermi level are averaged over about 0.1 eV, so beside a steep edge they take in its tail.", "The rest of the states lies in shells that aren't named, such as most elements' outer s, or in no orbital, as between the atoms. Most metals' empty p shells aren't projected on, so their neighbours' counts and shares take in part of that weight."], "structure": {"cell": {"a": 3.323}, "sites": [["Zr", "1a", 0, 0, 0], ["Zn", "1b", 0.5, 0.5, 0.5]], "relaxed_in": "r²SCAN", "starting_structure": "a calculated one from the Open Quantum Materials Database"}, "values": {"filled_shells": {"Zr 4d": {"electrons_per_atom": 3.5, "centre_eV": -1.73, "lower_mark_eV": -5.0, "upper_mark_eV": -0.4}, "Zn 3d": {"electrons_per_atom": 9.9, "centre_eV": -7.3, "lower_mark_eV": -7.5, "upper_mark_eV": -7.1}}, "states_at_the_fermi_level_per_eV_per_atom": 0.16, "mean_states_per_eV_per_atom_in_ranges_from_the_fermi_level": {"−1.5 to 0 eV": 0.76, "−0.3 to 0 eV": 0.35, "0 to 0.3 eV": 0.18, "0 to 1.5 eV": 0.67}, "shares_at_the_fermi_level_percent": {"Zr 4d": 73, "Zn 3d": 1, "the rest": 26}, "states_at_the_fermi_level_per_eV_per_atom_of_its_element": {"Zr 4d": 0.23, "Zn 3d": 0.004}}, "ground_state": {"method": "r²SCAN", "program": "our DFT code", "energy_above_hull_meV_per_atom": 0, "magnetic_order": "none"}, "notes_on_the_results": {"notes": ["Within 1.5 eV of the Fermi level the density of states, per eV and atom and averaged over about 0.1 eV, is highest (1.36) at −0.60 eV. It stays above half of that from −1.03 to −0.33 eV. Within 1.5 eV of the Fermi level it is lowest (0.11) at +0.05 eV.", "The remaining notes are on the crystal's structure and ground state.", "The crystal's relaxation began in space group P4/mmm with 2 atoms in the primitive cell, and ended within 0.03 Å of the higher symmetry of space group Pm-3m."]}, "run_times": {"this_property": ["Our DFT code, r²SCAN single point with density of states (2 atoms, 11×11×11 k-mesh, 20×20×20 k-mesh for the density of states): 6 s on 4 vCPUs (AMD EPYC)."]}}